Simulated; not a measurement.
{"formula": "La3Au2Al7", "space_group": "R-3m", "property": "electric field gradients and quadrupole couplings", "method": {"name": "r²SCAN", "program": "dft", "known_error": "These runs use's own PAW data, which differ from the ground state's."}, "notes": ["The gradients are for atoms at rest. Vzz is the tensor's principal value of largest size. A coupling is the size of eQVzz/h, for the isotope's tabulated quadrupole moment Q (Stone, IAEA, INDC(NDS)-0833, 2021). A site's number counts its element's sites in the structure's order.", "Spin–orbit coupling is left out, which can move the gradients at and beside Au. In our tests it moved some heavy elements' by next to nothing, and Bi's in Bi₂Se₃ by over half."], "structure": {"cell": {"a": 5.708, "c": 26.826}, "sites": [["La", "3a", 0, 0, 0], ["La", "6c", 0, 0, 0.1433], ["Au", "6c", 0, 0, 0.3369], ["Al", "3b", 0, 0, 0.5], ["Al", "18h", 0.1622, 0.8378, 0.2534]], "relaxed_in": "r²SCAN", "starting_structure": "a calculated one from the Alexandria database"}, "values": {"sites": {"La1": {"Vzz_1e21_V_per_m2": 10.7, "asymmetry": 0.0, "isotope": "139La", "quadrupole_coupling_size_MHz": 53.4, "highest_NQR_line_MHz": 11.4}, "La2": {"Vzz_1e21_V_per_m2": -3.14, "asymmetry": 0.0, "isotope": "139La", "quadrupole_coupling_size_MHz": 15.7, "highest_NQR_line_MHz": 3.35}, "Au": {"Vzz_1e21_V_per_m2": -15.6, "asymmetry": 0.0, "Vzz_axis": "along c", "isotope": "197Au", "quadrupole_coupling_size_MHz": 206, "highest_NQR_line_MHz": 103}, "Al1": {"Vzz_1e21_V_per_m2": 1.62, "asymmetry": 0.0, "isotope": "27Al", "quadrupole_coupling_size_MHz": 5.73, "highest_NQR_line_MHz": 1.72}, "Al2": {"Vzz_1e21_V_per_m2": 1.36, "asymmetry": 0.03, "isotope": "27Al", "quadrupole_coupling_size_MHz": 4.82, "highest_NQR_line_MHz": 1.44}}}, "ground_state": {"method": "r²SCAN", "program": "dft", "energy_above_hull_meV_per_atom": 47, "magnetic_order": "none"}, "notes_on_the_results": {"notes": ["By Löwdin's projections in the DFT code, Au's d orbitals hold 9.57 electrons, and dxy + dx²−y² − (dxz + dyz)/2 − dz² is +0.06, with z along the axis of Vzz. These counts move charge from anions to cations, so they compare only between sites with like neighbours, and to about 0.03 electron. A positive imbalance makes Vzz more positive, but uneven p orbitals, which aren't counted, often outweigh it.", "The gradient at Au is less sure than the known error says. Those of linear gold(I) were 11 to 38% too small, and those of square-planar gold(III) up to 1.9 mm/s off, most of all where the measured one is near zero.", "At La1, La2, Al1 and Al2, a coarser mesh of k-points may change the gradient by up to a quarter, or by 0.04 × 10²¹ V/m² where it is small."]}, "run_times": {"this_property": ["r²SCAN single point with electric field gradients (12 atoms, 864 k-points): 48 s on 4 vCPUs (Intel Xeon).", "r²SCAN single point with electric field gradients on a coarser k-mesh as a check (12 atoms, 392 k-points): 13 s on 4 vCPUs (Intel Xeon).", "r²SCAN single point (12 atoms, 392 k-points): 20 s on 4 vCPUs (AMD EPYC).", "Together these used 5.4 vCPU-minutes."]}}